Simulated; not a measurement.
{"formula": "FrK2PdF5", "space_group": "P4/mbm", "property": "electric field gradients and quadrupole couplings", "method": {"name": "r²SCAN", "program": "dft", "known_error": "In our tests on 74 crystals, 83 quadrupole couplings of various elements lay typically 10% from the measured ones, and within 25% four times in five, though small ones can be far off."}, "notes": ["The gradients are for atoms at rest. Vzz is the tensor's principal value of largest size. A coupling is the size of eQVzz/h, for the isotope's tabulated quadrupole moment Q (Stone, IAEA, INDC(NDS)-0833, 2021). A site's number counts its element's sites in the structure's order.", "We haven't compared a gradient at Fr with measurement, so the known error doesn't cover it.", "The values leave out spin–orbit coupling.", "The remaining notes are on the crystal's structure and ground state.", "Nearly all the compounds of Fr from which the hull is built are copies of like elements' compounds, so a missing competing phase is likelier than usual.", "In our tests on compounds of Rh, Ir, Pd, Pt or Au with oxygen or a halogen, the gap in r²SCAN was typically 30 to 50% narrower than HSE06's, which may itself be too wide.", "With spin–orbit coupling a gap in r²SCAN is usually too narrow, so it needn't be nearer the real one than the gap without."], "caution": "Some of these results are doubtful; see the notes after them.", "structure": {"cell": {"a": 7.39, "c": 6.225}, "sites": [["Fr", "2a", 0, 0, 0], ["K", "4h", 0.1765, 0.6765, 0.5], ["Pd", "2d", 0, 0.5, 0], ["F", "2b", 0, 0, 0.5], ["F", "8k", 0.3703, 0.8703, 0.2286]], "relaxed_in": "r²SCAN", "starting_structure": "a guess, made by putting other elements into another crystal's structure, with its cell estimated from like compounds, by learned potentials and a fit to DFT's volumes"}, "values": {"sites": {"Fr": {"Vzz_1e21_V_per_m2": -21.6, "asymmetry": 0.0}, "K": {"Vzz_1e21_V_per_m2": -1.89, "asymmetry": 0.92, "Vzz_axis": "at right angles to c", "isotope": "39K", "quadrupole_coupling_size_MHz": 2.75, "highest_NQR_line_MHz": 1.56}, "Pd": {"Vzz_1e21_V_per_m2": null}, "F1": {"Vzz_1e21_V_per_m2": -0.36, "asymmetry": 0.0}, "F2": {"Vzz_1e21_V_per_m2": 14.7, "asymmetry": 0.03}}}, "ground_state": {"method": "r²SCAN", "program": "dft", "energy_above_hull_meV_per_atom": 0, "magnetic_order": "none"}, "notes_on_the_results": {"notes": ["In 10²¹ V/m², Vzz comes out as −20.6 (asymmetry 0.10) at Pd. That isn't given as a value, since it's what is left of large parts that cancel, on which our codes have disagreed.", "Where the asymmetry is near 1, Vzz's sign and axis say little."]}, "run_times": {"this_property": ["r²SCAN single point with electric field gradients (18 atoms, 108 k-points): 32 s on 4 vCPUs (Intel Xeon)."]}}